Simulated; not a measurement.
{"fragment": "Mo(CO)6", "formula": "MoC6O6", "covered_by": "O*, 20 in the cell, or 11.4 a nm²", "face": "Mo(110)", "about": "Part of a network of reactions for the thermal atomic layer deposition of Mo on itself. The slab was cut from the crystal at rev-vdW-DF2's lattice (a = 3.149 Å), and is 6.7 Å thick, with its lowest 50% of atoms held. In rev-vdW-DF2's tests of this slab with Cl, CO and an adatom, a finer k-mesh than the energies' moved an energy of adsorption by up to 0.03 eV (1.5%), a wider cell (where the site was the same) by 0.02 eV (0.8%), and more held layers by 0.02 eV (0.9%), where the percentages are of those energies' mean size. ", "method": "Plane-wave PAW DFT in our DFT code. rev-vdW-DF2 made the structures and vibrations, from starts that learned potentials proposed, and r²SCAN+rVV10, optB88-vdW and RPBE are single points on those structures. optB88-vdW is close kin to rev-vdW-DF2, so their agreement shows little. RPBE has no dispersion, so it binds large fragments too weakly, to the slab and to each other. A star marks what is adsorbed. Energies are electronic, with no zero-point energy unless they say so. PET-MAD ran with D3 dispersion. The slab is Mo100, with its lowest 50 atoms held, in a cell of 1.75 nm² by 27.5 Å, with a dipole correction. Its k-mesh is 2×2 shifted for structures and 3×3 for energies, which are extrapolated from a Gaussian smearing of 0.2 eV. Each energy had a search for lower electronic states. rev-vdW-DF2's also tested for a magnet, and the other methods have spin only where it found one. In a bond or a structure the slab's atoms are marked (s) and the layer's (l), and z is from the slab's highest atom under the layer alone. Atoms count as bonded within 1.22 times the sum of their covalent radii plus 0.1 Å, and hollows of different stacking aren't told apart. Wavenumbers are with the slab held still, so by the reduced mass the stretch of a bond to one of its atoms is too low, by up to about half where that atom is much the lighter. The layer is held still too, so the stretch of a heavy atom's bond to one of its light atoms can be several times too low. The layer's copies are spectators, and whatever the equation names is added to them. Every structure has that same count, which stay whole on the slab but are arranged anew, and its energy is taken against the layer alone, as its own search arranged it, which needn't be the lowest way. What is added can squeeze the spectators into the rest of a small cell, which can cost more than on a wide face at this coverage. Only a metal atom that is added, bare or in a complex, may bond to spectators, and not if one of its ligands is their like. Any other bond to one counts as another species, and so as another step. Whether such a layer would form, or last at a process's temperature, isn't tested here.", "the_layer_alone_in_rev-vdW-DF2": {"copies_by_their_bonds": {"O to 3 Mo": 16, "O to 4 Mo": 4}}, "known_errors": ["Against 9 binding energies of H, O and small molecules on Ru, Rh and Ir, derived from measurements, the mean absolute error was 0.33 eV (29% of the mean size) in rev-vdW-DF2, 0.49 (43%) in r²SCAN+rVV10, 0.33 (29%) in optB88-vdW and 0.29 (25%) in RPBE. In rev-vdW-DF2, all of them were too strong. RPBE's error is mostly that of NH₃ and two alkanes, which it binds too weakly or not at all. In rev-vdW-DF2, 7 differences between them of over 0.2 eV (0.61 on average) were 25% off, and 100% had the right sign. So rev-vdW-DF2 missed our pass mark (0.2 eV and 25%, with differences under 50% off and 85% right in sign). Trends between faces are barely tested. No measured case had a halogen, a precursor or a large ligand, or was on Mo or a compound.", "In all 26 whole reactions that were checked against tabulated enthalpies (of metal halides, carbonyls and RuO₄), all four methods put the way from the gaseous precursor to the film too far uphill, by a mean 1.6 to 1.9 eV a molecule (47% to 57% of the mean size). Their spread doesn't show this error, and how it's shared among the steps is unknown.", "That check is of clean faces. Among spectators only two values were checked, water's binding among O on Ru and CO's barrier to burning among O on Rh (with 0.44 of a layer, against the measured 0.5), and the mean absolute error was 0.18 eV (20% of the mean size) in rev-vdW-DF2, 0.33 (37%) in r²SCAN+rVV10, 0.18 (21%) in optB88-vdW and 0.27 (30%) in RPBE. These are too few for a pass.", "A lower arrangement may exist. A fragment that is no step's reactant has seldom had such a start.", "Of 161 random states and tops on covered faces, a search twice as long from another seed found one lower by over 0.1 eV for 29 (18%), by 1.12 eV at most, and only a higher one for 25. It found one for 1 of the 2 that had none.", "In 14 random cases with no spin in the narrower cells, VASP's r²SCAN+rVV10 gave the saddles' heights over their two ends within 0.008 eV of this program's on average (1.0% of their mean size), and 0.04 eV at worst."], "search": "The learned potential PET-MAD relaxed 56 starts, and then 32 changes to the lowest. The starts brought the free molecule down onto the layer or into a hole in it, or took its poses from the clean face, so a lower form may lie behind a barrier. Some were set aside, as it broke up (3 starts). Another learned potential relaxed the lowest again. DFT relaxed 4 of the proposed structures.", "reaction": "Mo(CO)6(g) → Mo(CO)6*", "its_energy_eV": {"covered": {"rev-vdW-DF2": -1.23, "r²SCAN+rVV10": -1.76, "optB88-vdW": -1.01, "RPBE": 1.69, "range": "3.45 eV, 243% of their mean size (0.75 eV without RPBE)", "signs": "differ, but only by RPBE's"}, "clean": {"rev-vdW-DF2": -4.69, "r²SCAN+rVV10": -5.26, "optB88-vdW": -4.4, "RPBE": -2.05}}, "rise_from_the_clean_face_eV": {"rev-vdW-DF2": 3.46, "r²SCAN+rVV10": 3.5, "optB88-vdW": 3.39, "RPBE": 3.74, "range": "0.35 eV, 10% of their mean size (0.11 eV without RPBE)", "signs": "agree"}, "entrance": "PET-MAD pressed the molecule through the layer onto the slab and lifted it off in several ways, and DFT relaxed only the highest point of the lowest one or two, with the height of its centre held and springs that keep its bonds from stretching far, which can raise it. A point whose layer then moved by over 0.8 Å is passed over, so the easiest way in may be lower. It lay 2.1 Å from the slab, and at -0.22 eV against the free molecule in rev-vdW-DF2. So no clear barrier over the gas was seen, but the potential may hide one further in.", "in_rev-vdW-DF2": {"bonded": "Mo to 3 Mo; C to 4 Mo; O to 2 Mo; C to 3 Mo; O to 3 Mo", "bonded_on_the_clean_face": "Mo to 4 Mo; C to 3 Mo (×3); O to 1 Mo; O to 2 Mo; O to 3 Mo", "bonds_to_the_slab_Å": {"Mo1–Mo(s)": [2.94, 3.09, 3.25], "C6–Mo(s)": [2.09, 2.12, 2.39, 2.49], "O7–Mo(s)": [2.1, 2.1], "C8–Mo(s)": [2.16, 2.19, 2.21], "O9–Mo(s)": [2.17, 2.18, 2.41]}, "own_bonds_Å": {"Mo1–C2": 2.06, "C2–O3": 1.15, "Mo1–C4": 2.03, "C4–O5": 1.16, "Mo1–C6": 2.23, "C6–O7": 1.33, "Mo1–C8": 2.13, "C8–O9": 1.36, "Mo1–C10": 2.03, "C10–O11": 1.15, "Mo1–C12": 2.09, "C12–O13": 1.14}, "bader_charge_e": -2.06, "bader_charges_e": {"Mo1": 1.33, "C2": 0.9, "O3": -1.07, "C4": 0.76, "O5": -1.1, "C6": -0.23, "O7": -1.03, "C8": -0.27, "O9": -1.03, "C10": 0.9, "O11": -1.08, "C12": 0.93, "O13": -1.07}, "work_function_eV": {"the_layer_alone": 6.07, "with_it": 5.97}, "wavenumbers_cm-1": "30 42 51 65 69 77 85 92 108 114 141 271 313 343 345 357 363 378 388 389 400 417 426 437 446 471 476 486 506 530 536 566 570 1014 1159 1907 2003 2018 2054", "to_the_nearest_spectators_Å": ["O7–O(l) 2.45", "O7–O(l) 2.62", "O9–O(l) 2.67"], "structure_Å": "Mo1 0.00 0.00 2.63; C2 0.84 -1.40 3.87; O3 1.29 -2.20 4.57; C4 1.95 0.58 2.58; O5 3.03 0.86 2.88; C6 0.03 -1.61 1.08; O7 0.07 -2.87 1.52; C8 -1.21 1.30 1.45; O9 -1.21 2.66 1.42; C10 -0.06 1.48 4.02; O11 -0.10 2.36 4.76; C12 -1.74 -0.74 3.51; O13 -2.63 -1.15 4.11; Mo(s) -1.44 -0.43 0.10; Mo(s) 1.43 -0.55 -0.05; Mo(s) 0.29 1.93 0.03; Mo(s) -1.30 -3.28 -0.01; Mo(s) 1.49 -3.34 0.04; Mo(s) -2.58 2.00 -0.11; Mo(s) -0.88 4.52 -0.07; O(l) 1.29 -4.98 1.18; O(l) -1.52 -4.92 1.18; O(l) -3.86 2.85 1.14"}, "run_times": ["a search for a fragment's layers with the learned potential PET-MAD (137 atoms): 3,365 s on 16 vCPUs (AMD EPYC).", "anneals by molecular dynamics, and relaxations with a learned potential, and not DFT (120 atoms): 127 s on one shared H100.", "relaxations with a learned potential, and not DFT, 2 runs (120 to 133 atoms): 2 to 4 s each on one shared H100.", "rev-vdW-DF2 relaxation of a slab in our DFT code, 9 runs (120 to 133 atoms): 97 to 2,294 s each on 16 vCPUs (AMD EPYC, Intel Xeon).", "rev-vdW-DF2 single point on a slab in our DFT code, with a search for lower electronic states, 2 runs (120 atoms): 64 to 420 s each on 16 vCPUs (AMD EPYC).", "a search for a fragment's poses with the learned potential PET-MAD (113 atoms): 598 s on 16 vCPUs (AMD EPYC).", "a search for a fragment's poses among spectators with the learned potential PET-MAD, 2 runs (133 atoms): 786 to 1,258 s each on 16 vCPUs (AMD EPYC).", "a run of our DFT code that needed more memory, 3 runs (120 to 133 atoms): 220 to 283 s each on 16 vCPUs (AMD EPYC).", "rev-vdW-DF2 single point on a slab in our DFT code, with a search for lower electronic states, 3 runs (120 to 133 atoms): 310 to 443 s each on 32 vCPUs (AMD EPYC).", "r²SCAN+rVV10 single point on a slab in our DFT code, with a search for lower electronic states, 3 runs (120 to 133 atoms): 423 to 596 s each on 16 vCPUs (AMD EPYC).", "optB88-vdW single point on a slab in our DFT code, with a search for lower electronic states, 3 runs (120 to 133 atoms): 142 to 235 s each on 16 vCPUs (AMD EPYC).", "RPBE single point on a slab in our DFT code, with a search for lower electronic states, 3 runs (120 to 133 atoms): 119 to 191 s each on 16 vCPUs (AMD EPYC).", "rev-vdW-DF2 force constants of an adsorbate by finite differences in our DFT code, 3 runs (133 atoms): 981 to 1,605 s each on 16 vCPUs (AMD EPYC, Intel Xeon).", "rev-vdW-DF2 relaxation with a molecule's height held in our DFT code, with the learned potential PET-MAD choosing the steps, 2 runs (133 atoms): 484 to 700 s each on 16 vCPUs (AMD EPYC)."]}